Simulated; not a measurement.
{"material": "amorphous SiO₂/largely crystalline HfO₂ with an oxide layer of 75% V and 25% Lu", "family": "dipole layers between amorphous silica and largely crystalline hafnia", "design": {"dopant": "Lu", "codopant": "V", "share": 75}, "added_cations_1e14_per_cm2": {"Lu": 1.81, "V": 5.44}, "method": "Learned potentials made this structure. NEP89 quenched the two films, and PET-MAD relaxed them, and then, with every mass set to 25 u, melted the middle of the stack at 5000 K, held it at 3200 K for 4.5 ps, cooled it to 1400 K in 9 ps and then to 100 K, and relaxed it. r²SCAN at 500 eV (PAW, Γ point, dipole correction) then relaxed it for up to 12 steps, towards 0.12 eV/Å. Atoms tagged 0 stayed where the potentials put them, and those tagged 2 moved as one body. The undoped stacks' and crystalline oxides' values were calculated beforehand in the DFT code, with the same PAW files. A threshold shift is the vacuum step of a blank, which is the same stack with a layer of HfO₂, less this stack's.", "check_against_measurements": "This method missed its check: for six elements, differences between mean shifts were 0.32 V off, where 0.25 was allowed and predicting no change gives 0.44. That supports a large change's direction, and not its size. The other quantities are unchecked. No measured shift was compared for Lu. No measured shift was compared for V.", "limits": "There is no silicon channel, gate metal or fixed charge, and the layer was put at the interface by hand. The potentials have no explicit long-range electrostatics. PET-MAD's energies favour large dipoles more than r²SCAN's do, so it probably exaggerates differences between layers. The slab's free faces can set its gap. The melt's height is fixed by an assumed volume for each oxide, which the added thickness mostly repeats.", "note": "This is one small glass. Its step scatters from glass to glass by 0.6 to 1.2 V, depending on the layer, so only the mean of many is a prediction. A state's shares are as the DFT code divides it among the atoms, and another division would give other shares.", "zero_of_the_shifts": "The blank only adds HfO₂ to HfO₂, which should shift nothing, yet its vacuum step lies 0.26 ± 0.05 V from that of the stack with no layer, for an unknown cause. So the zero of these shifts is unsure by about that much, and those from the blank were mostly more negative than the measured ones. This layer's mean shift is negative from the blank and positive from the stack with no layer, so the calculation doesn't show which way it moves a threshold.", "threshold_shift_of_all_cells_V": {"mean": -0.112, "standard_error": 0.066, "cells": 127, "mean_from_the_stack_with_no_layer": 0.15}, "r2SCAN": {"vacuum_step_hafnia_less_silica_eV": -0.318, "slab_gap_eV": 1.869, "highest_filled_state_shares": {"Si": 0.0, "O": 0.95, "Hf": 0.03, "V": 0.02, "Lu": 0.0}, "lowest_empty_state_shares": {"Si": 0.01, "O": 0.27, "Hf": 0.0, "V": 0.72, "Lu": 0.0}, "threshold_shift_V": -1.21, "largest_force_left_eV_per_angstrom": 0.07, "dopants": {"Lu": {"effective_coordination_number": 4.62, "oxygen_bond_angstrom": 2.152, "share_of_its_oxygens_on_Si": 0.56, "share_of_its_oxygens_on_Hf": 0.11}, "V": {"effective_coordination_number": 4.09, "oxygen_bond_angstrom": 1.729, "share_of_its_oxygens_on_Si": 0.17, "share_of_its_oxygens_on_Hf": 0.58}}, "Si_O_Si_bridges": 44, "oxygens_on_one_Si": 8, "O_O_bonds": 0}, "structure_from_the_learned_potentials": {"cell_angstrom": [10.5, 10.5, 30.0], "elements": "Si O O O O O O O O O Si O Si O O Si Si Si O O O O Si O O O O O Si O O Si O O O Si Si O O O O O O O O Si O Si O O Si Si Si O Si Si Si Si O O Si O O Si O O O Si O O Si O O O Hf Hf Hf O O Hf Hf O O O O Hf O O O Hf O O Hf O O O Hf O O Hf Hf Hf O Hf O O O O Hf O Hf O O O Hf Hf O O O O Hf O Hf O Hf O O O O Hf O O O O O O O Hf O O O O Hf Hf V V O O O V O V O Lu O V O O O Lu V O O O O O O O O O", "tags": "10111111100010110000100100100100111111000100100010111111100011001100011121121111111122221112121212122121122122222111212221212212122211211121122211111111111111111111111111", "positions_angstrom": [[6.732, 4.312, 11.554], [1.604, 3.578, 8.73], [9.137, 1.539, 9.744], [10.023, 3.944, 10.29], [7.595, 5.596, 12.097], [8.007, 9.769, 10.024], [7.148, 0.402, 12.36], [5.466, 4.822, 10.703], [5.429, 9.748, 10.749], [5.848, 6.997, 9.093], [1.526, 3.075, 7.197], [8.261, 9.441, 5.466], [8.984, 2.784, 10.763], [1.726, 1.472, 7.131], [9.587, 7.434, 12.058], [0.343, 8.423, 11.964], [8.939, 3.014, 6.112], [4.393, 4.19, 7.139], [9.164, 0.213, 7.589], [5.529, 4.785, 6.08], [3.806, 1.249, 10.39], [5.599, 0.946, 6.294], [9.341, 0.075, 5.971], [0.535, 9.326, 13.271], [7.541, 5.536, 7.65], [2.897, 3.779, 6.533], [3.455, 2.84, 12.544], [0.413, 10.182, 5.709], [8.28, 0.438, 8.909], [1.65, 7.348, 12.049], [4.138, 5.215, 8.372], [7.196, 8.347, 6.098], [1.824, 4.974, 10.913], [7.144, 8.208, 11.885], [0.397, 9.223, 10.546], [1.542, 0.042, 13.782], [1.544, 8.843, 9.437], [6.437, 3.29, 12.805], [1.435, 9.415, 7.949], [3.192, 10.084, 6.061], [8.231, 4.339, 5.408], [9.161, 2.532, 12.336], [5.116, 2.912, 7.834], [6.744, 0.899, 8.624], [8.33, 6.798, 9.884], [7.1, 5.345, 6.09], [7.702, 2.66, 7.135], [7.386, 6.855, 8.594], [2.918, 9.313, 10.122], [7.171, 6.848, 5.41], [1.099, 3.712, 10.225], [4.826, 5.888, 9.678], [2.816, 1.699, 11.602], [7.528, 3.427, 10.469], [4.199, 10.253, 9.868], [8.146, 6.998, 11.491], [6.945, 9.688, 11.265], [1.708, 10.411, 6.693], [7.702, 8.119, 7.627], [9.097, 1.572, 5.32], [3.009, 3.944, 13.649], [3.541, 5.419, 13.393], [4.488, 10.1, 8.29], [6.295, 1.896, 7.432], [1.502, 7.208, 9.428], [2.424, 0.403, 12.456], [5.653, 8.899, 6.116], [4.717, 10.113, 6.681], [10.487, 3.394, 6.623], [1.458, 2.35, 11.006], [2.205, 6.51, 10.718], [3.774, 6.701, 10.572], [4.682, 5.933, 24.68], [9.722, 2.327, 17.448], [5.21, 9.145, 18.921], [6.121, 9.436, 23.153], [5.105, 2.657, 19.126], [3.525, 2.325, 20.375], [3.74, 5.902, 21.045], [7.398, 0.873, 20.319], [2.45, 7.686, 20.547], [1.513, 9.331, 17.23], [6.261, 2.576, 21.012], [6.301, 5.891, 21.089], [2.241, 5.935, 24.629], [0.871, 2.435, 23.148], [9.933, 9.435, 24.68], [5.006, 0.686, 22.862], [3.732, 4.475, 19.037], [2.327, 4.102, 20.529], [9.217, 0.277, 19.603], [10.255, 7.685, 22.865], [8.125, 3.379, 17.235], [5.008, 7.684, 22.866], [3.633, 9.41, 20.343], [10.257, 4.186, 22.864], [0.028, 9.377, 18.76], [2.241, 2.435, 24.621], [4.407, 1.982, 17.268], [8.787, 4.183, 24.257], [6.124, 2.435, 23.158], [7.626, 4.224, 20.475], [9.933, 5.934, 24.68], [7.613, 7.528, 20.552], [0.782, 4.088, 19.224], [5.007, 4.184, 22.866], [2.282, 0.682, 22.666], [10.449, 6.118, 17.238], [0.872, 5.936, 23.154], [2.241, 9.438, 24.626], [3.534, 4.182, 24.254], [7.492, 2.438, 24.636], [7.535, 4.18, 22.673], [6.063, 4.524, 19.111], [10.328, 2.156, 19.347], [10.284, 5.981, 19.336], [7.534, 0.69, 22.673], [1.144, 9.396, 21.011], [7.534, 7.684, 22.672], [4.682, 9.434, 24.677], [3.535, 0.683, 24.251], [8.825, 2.575, 20.629], [6.121, 5.934, 23.156], [6.176, 7.292, 19.17], [3.536, 7.683, 24.255], [7.491, 9.438, 24.626], [6.727, 9.39, 20.886], [2.284, 4.186, 22.667], [2.739, 7.368, 15.797], [8.786, 7.684, 24.256], [9.935, 2.433, 24.677], [10.255, 0.684, 22.862], [1.171, 5.917, 20.988], [1.243, 0.678, 19.036], [4.682, 2.432, 24.68], [1.137, 2.358, 21.063], [1.117, 7.599, 19.097], [2.47, 0.575, 20.606], [7.492, 5.936, 24.628], [8.872, 5.839, 20.838], [8.096, 1.968, 14.685], [2.284, 7.684, 22.671], [0.872, 9.435, 23.152], [8.787, 0.684, 24.256], [4.954, 2.554, 15.792], [6.959, 1.742, 13.524], [0.755, 1.269, 14.377], [5.465, 0.618, 19.471], [4.227, 9.362, 17.195], [4.802, 5.886, 19.67], [7.145, 2.233, 18.59], [2.809, 8.984, 16.295], [9.158, 7.888, 19.343], [10.111, 2.939, 14.18], [7.449, 9.649, 15.248], [7.942, 8.962, 16.6], [9.015, 4.413, 15.586], [2.649, 9.916, 14.795], [5.561, 1.411, 14.533], [1.888, 6.452, 14.138], [9.423, 6.118, 15.921], [10.305, 6.631, 14.606], [3.851, 7.226, 18.994], [8.062, 7.137, 16.284], [6.945, 9.47, 17.92], [8.668, 4.654, 18.641], [9.514, 9.504, 17.025], [1.402, 4.196, 13.943], [6.229, 3.55, 16.169], [3.631, 3.373, 15.072]]}, "structure_after_r2SCAN": {"cell_angstrom": [10.5, 10.5, 30.0], "elements": "Si O O O O O O O O O Si O Si O O Si Si Si O O O O Si O O O O O Si O O Si O O O Si Si O O O O O O O O Si O Si O O Si Si Si O Si Si Si Si O O Si O O Si O O O Si O O Si O O O Hf Hf Hf O O Hf Hf O O O O Hf O O O Hf O O Hf O O O Hf O O Hf Hf Hf O Hf O O O O Hf O Hf O O O Hf Hf O O O O Hf O Hf O Hf O O O O Hf O O O O O O O Hf O O O O Hf Hf V V O O O V O V O Lu O V O O O Lu V O O O O O O O O O", "tags": "10111111100010110000100100100100111111000100100010111111100011001100011121121111111122221112121212122121122122222111212221212212122211211121122211111111111111111111111111", "positions_angstrom": [[6.717, 4.254, 11.554], [1.604, 3.578, 8.73], [9.15, 1.518, 9.741], [10.021, 3.924, 10.278], [7.579, 5.536, 12.098], [8.0, 9.732, 9.981], [7.17, 0.347, 12.292], [5.466, 4.792, 10.69], [5.418, 9.684, 10.734], [5.848, 6.997, 9.093], [1.526, 3.075, 7.197], [8.261, 9.441, 5.466], [8.988, 2.764, 10.756], [1.726, 1.472, 7.131], [9.587, 7.343, 12.032], [0.315, 8.36, 11.927], [8.939, 3.014, 6.112], [4.393, 4.19, 7.139], [9.164, 0.213, 7.589], [5.529, 4.785, 6.08], [3.773, 1.187, 10.368], [5.599, 0.946, 6.294], [9.341, 0.075, 5.971], [0.464, 9.273, 13.221], [7.541, 5.536, 7.65], [2.897, 3.779, 6.533], [3.482, 2.746, 12.503], [0.413, 10.182, 5.709], [8.28, 0.438, 8.909], [1.637, 7.309, 12.003], [4.138, 5.215, 8.372], [7.196, 8.347, 6.098], [1.826, 4.94, 10.909], [7.146, 8.153, 11.853], [0.376, 9.157, 10.508], [1.535, -0.09, 13.766], [1.537, 8.797, 9.415], [6.427, 3.21, 12.787], [1.435, 9.415, 7.949], [3.192, 10.084, 6.061], [8.231, 4.339, 5.408], [9.185, 2.484, 12.315], [5.116, 2.912, 7.834], [6.744, 0.899, 8.624], [8.331, 6.749, 9.875], [7.1, 5.345, 6.09], [7.702, 2.66, 7.135], [7.386, 6.855, 8.594], [2.915, 9.243, 10.102], [7.171, 6.848, 5.41], [1.094, 3.676, 10.229], [4.836, 5.874, 9.679], [2.791, 1.62, 11.588], [7.526, 3.389, 10.462], [4.188, 10.199, 9.865], [8.135, 6.931, 11.484], [6.942, 9.625, 11.221], [1.708, 10.411, 6.693], [7.702, 8.119, 7.627], [9.097, 1.572, 5.32], [3.035, 3.817, 13.634], [3.57, 5.29, 13.386], [4.488, 10.1, 8.29], [6.295, 1.896, 7.432], [1.51, 7.16, 9.381], [2.412, 0.321, 12.447], [5.653, 8.899, 6.116], [4.717, 10.113, 6.681], [10.487, 3.394, 6.623], [1.446, 2.303, 10.992], [2.203, 6.471, 10.681], [3.773, 6.671, 10.572], [4.58, 5.501, 24.614], [9.662, 1.952, 17.353], [5.159, 8.727, 18.878], [6.019, 9.004, 23.088], [5.036, 2.252, 19.072], [3.436, 1.882, 20.279], [3.658, 5.491, 20.993], [7.328, 0.462, 20.273], [2.384, 7.277, 20.478], [1.45, 8.967, 17.197], [6.167, 2.166, 20.942], [6.194, 5.461, 21.019], [2.138, 5.503, 24.563], [0.769, 2.003, 23.082], [9.831, 9.003, 24.614], [4.904, 0.254, 22.796], [3.666, 4.061, 19.006], [2.248, 3.685, 20.464], [9.115, -0.119, 19.511], [10.153, 7.253, 22.8], [8.076, 3.004, 17.17], [4.905, 7.252, 22.801], [3.545, 9.032, 20.261], [10.154, 3.754, 22.798], [-0.044, 8.969, 18.722], [2.138, 2.003, 24.556], [4.377, 1.64, 17.171], [8.685, 3.752, 24.191], [6.022, 2.003, 23.093], [7.553, 3.789, 20.411], [9.831, 5.502, 24.614], [7.541, 7.104, 20.498], [0.72, 3.688, 19.152], [4.904, 3.752, 22.8], [2.18, 0.251, 22.601], [10.298, 5.862, 17.195], [0.77, 5.504, 23.088], [2.139, 9.007, 24.561], [3.432, 3.75, 24.189], [7.39, 2.006, 24.57], [7.432, 3.748, 22.607], [6.0, 4.126, 19.031], [10.237, 1.76, 19.275], [10.208, 5.578, 19.296], [7.432, 0.258, 22.607], [1.045, 8.973, 20.933], [7.431, 7.253, 22.606], [4.58, 9.002, 24.612], [3.432, 0.251, 24.186], [8.75, 2.154, 20.591], [6.019, 5.502, 23.09], [6.134, 6.855, 19.098], [3.434, 7.251, 24.19], [7.389, 9.006, 24.561], [6.64, 8.964, 20.795], [2.182, 3.754, 22.602], [2.721, 7.082, 15.769], [8.684, 7.252, 24.19], [9.833, 2.001, 24.611], [10.153, 0.252, 22.796], [1.089, 5.502, 20.923], [1.131, 0.28, 18.976], [4.58, 2.0, 24.615], [1.042, 1.946, 20.99], [1.063, 7.181, 19.029], [2.357, 0.166, 20.546], [7.39, 5.504, 24.563], [8.784, 5.413, 20.784], [8.081, 1.807, 14.628], [2.182, 7.252, 22.606], [0.769, 9.003, 23.086], [8.685, 0.252, 24.191], [4.9, 2.301, 15.73], [6.923, 1.634, 13.483], [0.788, 1.146, 14.392], [5.446, 0.213, 19.37], [4.154, 9.05, 17.167], [4.756, 5.477, 19.631], [7.102, 1.887, 18.543], [2.756, 8.699, 16.253], [9.097, 7.495, 19.339], [10.129, 2.805, 14.168], [7.465, 9.493, 15.151], [7.882, 8.675, 16.461], [8.954, 4.16, 15.562], [2.578, 9.655, 14.752], [5.52, 1.21, 14.425], [1.87, 6.307, 14.054], [9.347, 5.865, 15.83], [10.285, 6.356, 14.533], [3.804, 6.837, 18.957], [7.958, 6.868, 16.065], [6.832, 9.039, 17.77], [8.623, 4.241, 18.591], [9.447, 9.13, 16.986], [1.422, 4.053, 13.875], [6.188, 3.27, 16.098], [3.603, 3.196, 15.053]]}, "run_times": ["melt and quench of 2 cells with the learned potential PET-MAD, 64 runs (170 atoms): 2,165 to 5,495 s each on 4 vCPUs (AMD EPYC, Intel Xeon).", "r²SCAN relaxation, 128 runs (170 atoms): 115 to 897 s each on 16 vCPUs (AMD EPYC, Intel Xeon).", "HSE06 single point, 4 runs (170 atoms): 672 to 1,406 s each on 16 vCPUs (AMD EPYC, Intel Xeon)."]}